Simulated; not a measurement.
{"formula": "NaMnInCl6", "space_group": "P4_2nm", "property": "effective masses", "method": {"name": "r²SCAN+U+rVV10 without spin–orbit coupling or phonons, as the bare bands' conductivity masses, averaged over each edge's carriers at 300 K", "program": "The DFT code and BoltzTraP2 26.3.1"}, "notes": ["A carrier's mass is the harmonic mean over directions.", "The distance to the next band is the least at one k-point, among the states within 0.1 eV of the edge.", "The masses are averaged over magnetic domains.", "Spin–orbit coupling on its heavy atoms can change the masses markedly.", "The moments are held in their order, which a real crystal may have lost at 300 K. Another order, even of nearly the same energy, can halve or double a heavy mass.", "Values are capped at 50 mₑ. A heavier mass is only rough, and the interpolation's noise can make it far too light.", "These masses can depend strongly on the U, and with the same U two codes differed by a quarter in one of our tests. Real carriers in such a crystal may hop as small polarons, which are left out.", "The remaining notes are on the crystal's structure and ground state.", "In our tests on five chlorides and bromides, the gap in r²SCAN with a U was up to 1.5 eV too narrow.", "r²SCAN+U+rVV10 can choose the wrong magnetic order, or give one to a crystal that really has none."], "caution": "Some of these results are doubtful; see the notes after them.", "structure": {"cell": {"a": 6.12, "c": 11.55}, "sites": [["Na", "2a", 0, 0, 0], ["Mn", "2a", 0, 0, 0.3315], ["In", "2a", 0, 0, 0.6669], ["Cl", "4c", 0.1884, 0.1884, 0.4996], ["Cl", "4c", 0.2059, 0.2059, 0.1747], ["Cl", "4c", 0.2039, 0.2039, 0.8233]], "relaxed_in": "r²SCAN+U+rVV10 (U = 1.7 eV on Mn)", "starting_structure": "a calculated one from the Alexandria database"}, "values": {"electron_mass_mₑ": 0.65, "electron_masses_by_direction_mₑ": {"in the ab plane": 0.59, "along c": 0.83}, "electron_density_of_states_mass_mₑ": 0.62, "effective_density_of_conduction_states_at_300_K_per_cm3": 1.2e+19, "distance_to_the_next_conduction_band_of_its_spin_eV": 0.18, "hole_mass_mₑ": 31, "hole_masses_by_direction_mₑ": {"in the ab plane": "over 50", "along c": 14}, "hole_density_of_states_mass_mₑ": 17, "effective_density_of_valence_states_at_300_K_per_cm3": 1.7e+21, "distance_to_the_next_valence_band_of_its_spin_eV": 0.0}, "ground_state": {"method": "r²SCAN+U+rVV10", "program": "dft", "energy_above_hull_meV_per_atom": 25, "magnetic_order": "antiferromagnetic"}, "notes_on_the_results": {"notes": ["Holes: 75 mₑ in the ab plane and 14.5 along c, with a harmonic mean of 31.5. Their density-of-states mass, with all bands and valleys, is 16.7 mₑ. At the edge's own wavevector, the next band of its spin lies 0.01 eV lower. Among the states within 0.1 eV of the edge, that vertical distance falls to zero.", "The magnetic cell is twice as large as the crystal's primitive cell. That folds the bands, so the next band can be the same one, brought from another wavevector."], "on_the_method": {"known_error": "We have no test on magnets or on bands as narrow as its holes', whose masses depend strongly on the functional and the U, and whose real carriers often hop as small polarons."}}, "run_times": {"this_property": ["r²SCAN+U+rVV10 single point with band energies, 8 runs (36 atoms, 64 k-points, spin-polarised): from 1.7 min (bands at 1 k-point) to 10 min (bands at 162 k-points) on 16 vCPUs (Intel Xeon), summing to 57 min.", "BoltzTraP2, band interpolation and Boltzmann transport (36 atoms, 18 bands, 343 irreducible k-points): 3 s on 4 vCPUs (AMD EPYC).", "Together these used 15 vCPU-hours."]}}